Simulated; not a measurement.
{"formula": "YAu8", "space_group": "I4/mmm", "property": "orbital make-up of the electronic states", "method": {"name": "r²SCAN, with Löwdin's projections of the states", "program": "our DFT code", "known_error": "In our tests on 61 crystals, our DFT code and VASP agreed within 0.05 eV on a centre and 1 point on a share nine times in ten, but another choice of orbitals often changes a share by 10 to 60% of itself, and typically moves a centre by 0.1 eV, or by 0.3 for an early metal's d and 0.7 for a metal's p."}, "notes": ["Our DFT code projects the states on free atoms' orbitals, made orthogonal by Löwdin's method, and our own script averages over energy, so counts and shares are approximate.", "A shell's centre is the mean energy of the middle 80% of its filled states, over all its element's atoms, and its marks are the means around their 10% and 90% points. Its count includes its share of the bonds, so a formally empty shell has one too.", "Energies are from the Fermi level, and states are counted down to −12 eV, or −17 for Y 4d. A shell may have gaps between its marks, so its centre is a mean and needn't be a level. Weight in a distant band can pull a mark far out, and the centre too.", "Densities of states are of both spins, and are converged to about 5%, except beside narrow peaks and in dips. Those at the Fermi level are averaged over about 0.1 eV, so beside a steep edge they take in its tail.", "The d shell of Y is wide enough to take in part of the neighbours' states, so its weight in the filled states and at the Fermi level can be too high.", "These states are calculated without spin–orbit coupling, which would split Au 5d."], "caution": "Some of these results are doubtful; see the notes after them.", "structure": {"cell": {"a": 8.741, "c": 4.372}, "sites": [["Y", "2a", 0, 0, 0], ["Au", "8h", 0.3321, 0.3321, 0], ["Au", "8i", 0.3354, 0, 0]], "relaxed_in": "r²SCAN", "starting_structure": "a calculated one from the Alexandria database"}, "values": {"filled_shells": {"Y 4d": {"electrons_per_atom": 2.2, "centre_eV": -3.85, "lower_mark_eV": -6.7, "upper_mark_eV": -0.5}, "Au 5d": {"electrons_per_atom": 9.7, "centre_eV": -4.55, "lower_mark_eV": -6.4, "upper_mark_eV": -2.8}}, "states_at_the_fermi_level_per_eV_per_atom": 0.34, "mean_states_per_eV_per_atom_in_ranges_from_the_fermi_level": {"−1.5 to 0 eV": 0.29, "−0.3 to 0 eV": 0.35, "0 to 0.3 eV": 0.36, "0 to 1.5 eV": 0.41}, "shares_at_the_fermi_level_percent": {"Au 5d": 24, "Y 4d": 18, "the rest": 58}, "states_at_the_fermi_level_per_eV_per_atom_of_its_element": {"Y 4d": 0.54, "Au 5d": 0.092}}, "ground_state": {"method": "r²SCAN", "program": "our DFT code", "energy_above_hull_meV_per_atom": 62, "magnetic_order": "none"}, "notes_on_the_results": {"notes": ["Within 1.5 eV of the Fermi level the density of states, per eV and atom and averaged over about 0.1 eV, is highest (0.50) at +1.10 eV. Within 1.5 eV of the Fermi level it is lowest (0.23) at −1.30 eV.", "The rest of the states lies in shells that aren't named, such as most elements' outer s, or in no orbital, as between the atoms. At the Fermi level it is so large that the named shells are a poor description. Most metals' empty p shells aren't projected on, so their neighbours' counts and shares take in part of that weight."]}, "run_times": {"this_property": ["Our DFT code, r²SCAN single point with density of states (9 atoms, 9×9×9 k-mesh, 17×17×17 k-mesh for the density of states): 33 s on 16 vCPUs (AMD EPYC)."]}}